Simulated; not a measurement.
{"material": "amorphous In₁₅Sb₅Se₈₀", "nominal_atomic_percent": {"In": 15.0, "Sb": 5.0, "Se": 80.0}, "how_its_cells_were_made": "A learned potential (a NEP) cooled 6 melts of about 100 atoms (starting temperature 1200 K) at 0.7 to 2.1 K/ps, under 0.3 GPa, and another, PET-MAD, annealed them. VASP, in r²SCAN+rVV10 without spin, then relaxed each glass's atoms and volume at 0 K. The melts were cooled under a load, which was chosen to bring six trial glasses near their measured densities. So fast a quench leaves more disorder than a real glass has, and the composition may really crystallise or unmix.", "cell": "Number 4 of 6. One cell's values scatter about the glass's.", "atoms_in_the_cell": {"In": 15, "Sb": 5, "Se": 80}, "structure": {"method": "A learned potential's quench, last relaxed in r²SCAN+rVV10 by our DFT code.", "cubic_cell_side_angstrom": 14.338, "positions_angstrom": {"In": [[4.8, 5.56, 5.09], [5.18, 8.48, 2.3], [12.26, 5.51, 0.57], [0.99, 5.92, 7.69], [1.55, 5.74, 3.44], [9.49, 0.79, 13.13], [9.59, 11.53, 10.58], [13.75, 8.77, 0.27], [2.68, 2.52, 6.31], [13.05, 0.66, 6.84], [11.87, 0.13, 10.72], [12.53, 4.1, 5.29], [6.67, 2.77, 0.11], [6.85, 1.7, 11.04], [12.2, 11.62, 8.08]], "Sb": [[9.57, 4.27, 12.29], [10.49, 7.82, 3.43], [4.41, 4.66, 8.84], [10.47, 8.06, 12.83], [2.57, 13.98, 4.23]], "Se": [[14.19, 6.31, 5.38], [6.43, 14.33, 9.09], [13.3, 5.62, 9.34], [13.05, 14.01, 2.6], [1.77, 9.22, 10.76], [12.37, 1.43, 13.09], [11.28, 10.06, 0.06], [3.15, 3.73, 4.01], [0.07, 2.24, 5.29], [6.85, 0.31, 13.3], [11.45, 9.23, 7.19], [11.2, 12.46, 2.69], [12.97, 7.11, 12.65], [14.02, 12.9, 10.07], [5.57, 5.15, 1.49], [12.9, 7.46, 2.4], [8.2, 9.52, 12.15], [7.2, 9.82, 3.51], [3.56, 6.68, 7.41], [9.55, 2.04, 10.73], [9.34, 3.0, 0.26], [2.11, 6.37, 12.85], [6.78, 12.57, 10.71], [11.93, 10.01, 10.56], [5.83, 7.13, 0.21], [0.65, 11.23, 0.87], [11.98, 3.66, 2.57], [8.32, 7.19, 9.15], [9.59, 9.69, 1.74], [4.41, 10.84, 1.44], [5.36, 3.35, 6.84], [1.44, 10.12, 7.14], [3.32, 13.84, 0.33], [6.38, 2.02, 2.62], [1.97, 7.9, 0.28], [3.65, 10.51, 7.82], [5.94, 14.05, 2.31], [5.14, 10.46, 13.59], [10.61, 12.86, 12.67], [2.54, 2.82, 11.94], [12.21, 3.83, 8.35], [3.96, 1.53, 10.61], [8.09, 4.83, 8.74], [2.67, 1.57, 1.12], [13.37, 1.85, 9.19], [2.51, 11.37, 4.06], [6.62, 4.11, 12.06], [10.37, 13.39, 8.77], [10.39, 7.17, 10.22], [5.09, 9.93, 6.09], [8.53, 10.21, 8.48], [3.45, 13.49, 11.08], [8.75, 1.24, 5.93], [3.7, 3.09, 13.98], [1.87, 13.64, 12.71], [8.22, 8.77, 5.38], [5.13, 13.7, 4.49], [2.68, 14.31, 6.78], [14.07, 2.84, 1.79], [6.42, 10.61, 9.47], [13.75, 13.46, 0.51], [8.58, 4.76, 6.4], [0.53, 8.66, 8.84], [6.9, 5.45, 3.44], [12.42, 3.77, 12.69], [0.41, 10.81, 3.15], [1.99, 3.6, 8.61], [13.48, 12.62, 6.11], [0.73, 4.87, 1.09], [6.28, 7.84, 6.47], [10.66, 5.83, 6.19], [7.41, 11.16, 13.61], [3.35, 7.53, 11.21], [13.63, 11.24, 11.67], [11.03, 1.68, 5.46], [3.33, 7.62, 3.95], [9.12, 13.47, 2.9], [11.17, 9.89, 4.92], [9.69, 6.33, 0.24], [8.68, 13.35, 5.23]]}}, "density": {"method": "The volume that VASP's r²SCAN+rVV10 gave after the learned potential's quench.", "known_error": "It was about 4% under the measured density in 32 chalcogenide glasses and films.", "g_per_cm3": 4.87}, "thermal_conductivity": {"method": "Calculated by the harmonic theory of Allen and Feldman, in r²SCAN+rVV10 without spin, by our plane-wave PAW DFT code. That relaxed the cell's atoms again at its volume, to 0.003 eV/Å, and found its force constants by perturbation theory, at 300 eV and Γ. They were interpolated to 4×4×4 wavevectors, with the long-ranged forces of the Born charges. A mode's diffusivity sums its couplings to the others by the heat flux, and we gave that sum's delta function a Gaussian's standard deviation of 0.36 meV, which is four spacings of the lower half of the modes. The modes have Bose–Einstein statistics, and the structure is frozen at every temperature. Anharmonicity, the long free paths of sound waves, any electrons' heat and a film's interfaces are left out.", "known_error": "It usually reads low, and it failed its check on changes. For about 35 chalcogenide glasses and films at room temperature, it gave a median of about 0.75 of the measured value, and 0.6 to 1.15 for eight in ten. Most bulk selenides read about 0.7, as did Ge₂Sb₂Te₅, the best-measured film, while one laboratory's films and two Te-rich glasses mostly read high. It followed the changes among bulk Ge–Ga–Se glasses, but among like tellurides it did worse than assuming none. Other temperatures are unchecked, and many such glasses soften or crystallise below 600 K.", "at_300_k_w_per_m_k": 0.142, "along_x_y_and_z_at_300_k_w_per_m_k": [0.148, 0.145, 0.135], "by_temperature_w_per_m_k": {"100 K": 0.13, "150 K": 0.137, "200 K": 0.14, "250 K": 0.142, "300 K": 0.142, "400 K": 0.143, "500 K": 0.144, "600 K": 0.144}}, "dielectric_response": {"method": "Perturbation theory in r²SCAN+rVV10 by our DFT code, on one shifted k-point, with the ions' part from the harmonic modes at Γ. One soft mode can dominate that part in a cell.", "known_error": "These weren't checked against measurements, and defect levels in a quenched cell's gap can inflate them. In 99 chalcogenide cells the electronic constant was a median 6% above that of a method in VASP, and the static one 9%. In this cell, the program warned that the k-points may be too few for this response.", "electronic_dielectric_constant": 9.17, "static_dielectric_constant": 16.5, "mean_born_charges_e": {"In": 3.09, "Sb": 2.86, "Se": -0.76}}, "notes_on_the_results": {"remarks": ["3 of the 6 melts showed Bragg peaks at first, and ended amorphous only when cooled again, faster."]}, "run_times": ["r²SCAN+rVV10 relaxation, perturbation theory with a field and Allen–Feldman sums in our DFT code (100 atoms): 1,195 s on 16 vCPUs (AMD EPYC)."]}